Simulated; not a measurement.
{"formula": "RbLiPbO2", "space_group": "C2/m", "property": "Bader charges", "method": {"name": "r²SCAN+rVV10, with Bader's analysis of the density", "program": "our DFT code", "known_error": "In our tests on over 100 crystals, our DFT code's and VASP's mean charges of an element differed by 0.01 e in the median, and by about 0.3 e at most, in perchlorates, where our DFT code's match a calculation with all the electrons."}, "notes": ["Sites are numbered by element in the order of the structure's list, and are given only where an element's atoms differ by 0.05 e or more.", "A Bader charge is not an oxidation state: in a salt it's usually smaller, and in an alloy it also counts how the atoms share the space.", "Our own script averages the atoms' charges, and gives any maximum of the density on a bond between two like atoms of a non-metal or metalloid to those atoms.", "The values leave out spin–orbit coupling.", "The remaining notes are on the crystal's structure and ground state.", "The gap in r²SCAN+rVV10 is typically 20 to 30% too narrow, by our tests."], "values": {"mean_charges_e": {"Rb": 0.81, "Li": 0.87, "Pb": 1.06, "O": -1.38}, "charges_of_unlike_sites_e": {"O1": -1.31, "O2": -1.44}, "mean_basin_volumes_Å3": {"Rb": 25.8, "Li": 2.8, "Pb": 31.8, "O": 17.5}}, "structure": {"cell": {"a": 14.481, "b": 3.511, "c": 7.549, "beta": 95.33}, "sites": [["Rb", "4i", 0.1705, 0, 0.3035], ["Li", "4i", 0.2068, 0, 0.9267], ["Pb", "4i", 0.4258, 0, 0.2458], ["O", "4i", 0.1594, 0, 0.6733], ["O", "4i", 0.3359, 0, 0.0045]], "relaxed_in": "r²SCAN+rVV10", "starting_structure": "a calculated one from the Alexandria database"}, "ground_state": {"method": "r²SCAN+rVV10", "program": "our DFT code", "energy_above_hull_meV_per_atom": 26, "magnetic_order": "none"}, "run_times": {"this_property": ["Our DFT code, r²SCAN+rVV10 single point with Bader charges (10 atoms, 240 k-points): 12 s on 16 vCPUs (Intel Xeon)."]}}